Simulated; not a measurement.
{"formula": "Li2CoCl4", "space_group": "P2/m", "property": "electric field gradients and quadrupole couplings", "method": {"name": "r²SCAN+U (U = 2.3 eV on Co)", "program": "dft", "known_error": "In our tests on 74 crystals, none a known magnet or with a U, 83 quadrupole couplings lay typically 10% from the measured ones, but small ones can be far off, and in four salts with nearly degenerate d orbitals Fe's Mössbauer splittings were mostly 1.6 to 3 times too large."}, "notes": ["The gradients are for atoms at rest. Vzz is the tensor's principal value of largest size. A coupling is the size of eQVzz/h, for the isotope's tabulated quadrupole moment Q (Stone, IAEA, INDC(NDS)-0833, 2021). A site's number counts its element's sites in the structure's order.", "The gradients are those of the magnetic state, whose order, uneven filling of the orbitals or slight distortion can give a site a gradient or an asymmetry that the structure's symmetry forbids. Where it makes a site's atoms differ, the largest is given. An NQR line leaves out the hyperfine field of that order, which would split it.", "The remaining notes are on the crystal's structure and ground state.", "In our tests on five chlorides and bromides, the gap in r²SCAN with a U was up to 1.5 eV too narrow.", "r²SCAN+U can choose the wrong magnetic order, or give one to a crystal that really has none.", "With a U, an order of the d orbitals can distort a crystal far more than it really does."], "caution": "Some of these results are doubtful; see the notes after them.", "values": {"sites": {"Li1": {"Vzz_1e21_V_per_m2": -0.009, "asymmetry": 0.79, "isotope": "7Li", "quadrupole_coupling_size_MHz": 0.0087, "highest_NQR_line_MHz": 0.0048}, "Li2": {"Vzz_1e21_V_per_m2": 0.005, "asymmetry": 0.91, "isotope": "7Li", "quadrupole_coupling_size_MHz": 0.0049, "highest_NQR_line_MHz": 0.0027}, "Co": {"Vzz_1e21_V_per_m2": 8.7, "asymmetry": 0.25, "isotope": "59Co", "quadrupole_coupling_size_MHz": 88.4, "highest_NQR_line_MHz": 18.8}, "Cl1": {"Vzz_1e21_V_per_m2": 3.27, "asymmetry": 0.94, "Vzz_axis": "along b", "isotope": "35Cl", "quadrupole_coupling_size_MHz": 6.45, "highest_NQR_line_MHz": 3.68}, "Cl2": {"Vzz_1e21_V_per_m2": 3.21, "asymmetry": 0.37, "Vzz_axis": "towards a neighbouring Co", "isotope": "35Cl", "quadrupole_coupling_size_MHz": 6.35, "highest_NQR_line_MHz": 3.24}}}, "structure": {"cell": {"a": 6.261, "b": 3.597, "c": 6.296, "beta": 109.55}, "sites": [["Li", "1a", 0, 0, 0], ["Li", "1g", 0.5, 0, 0.5], ["Co", "1e", 0.5, 0.5, 0], ["Cl", "2m", 0.2692, 0, 0.7669], ["Cl", "2n", 0.2608, 0.5, 0.2391]], "relaxed_in": "r²SCAN+U (U = 2.3 eV on Co)", "starting_structure": "a calculated one from the Materials Project"}, "ground_state": {"method": "r²SCAN+U", "program": "dft", "energy_above_hull_meV_per_atom": 0, "magnetic_order": "antiferromagnetic"}, "notes_on_the_results": {"notes": ["By Löwdin's projections, Cl1's p orbital along the axis of Vzz holds 1.85 electrons, and the two across it 1.90 each on average; Cl2's p orbital along the axis of Vzz holds 1.86 electrons, and the two across it 1.92 each on average. These counts move charge from anions to cations, so they compare only between sites with like neighbours, and to about 0.03 electron. In our tests an imbalance of under 0.2 electron followed the gradient poorly.", "Where the asymmetry is near 1, Vzz's sign and axis say little.", "The remaining notes are on the crystal's structure and ground state.", "The crystal's structure is within 0.1 Å of space group Cmmm.", "The crystal's relaxation began in space group Cmmm with 7 atoms in the primitive cell, and didn't keep that symmetry.", "The electrons with a U may settle in several states, and this is the lowest that a search found in this cell."]}, "run_times": {"this_property": ["r²SCAN+U single point with electric field gradients (14 atoms, 144 k-points, spin-polarised): 10 s on 16 vCPUs (AMD EPYC).", "r²SCAN+U single point (14 atoms, 144 k-points, spin-polarised): 21 s on 16 vCPUs (AMD EPYC).", "Together these used 8.3 vCPU-minutes."]}}